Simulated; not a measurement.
{"formula": "CaGeO3", "space_group": "Pnma", "property": "point defect", "of": {"defect": "Tm on Ca's site"}, "method": {"name": "r²SCAN supercell at one k-point, searched from several starting structures in PBEsol, corrected for its size, and set against HSE06's band edges, with the 4f electrons of Tm held in the core, as many as Tm³⁺ has", "program": "VASP 6.6.1, with our DFT code for the band edges and the permittivity, and pydefect 0.10.1 for the correction", "known_error": "This sort of defect wasn't checked systematically, but donors' levels deeper than 0.1 eV were 0.4 eV from measured ones on average, and anion vacancies' 0.6 eV; any level at which the 4f shell of Tm gains or loses an electron is missing, and so is any charge that needs one; formation energies were 0.5 eV off for Schottky and Frenkel pairs, nearly all in halides, and a like calculation of neutral oxygen vacancies was 0.8 eV off."}, "notes": ["Charges from +1 to −1 were calculated, in a supercell of 80 atoms whose images lie 10.5 Å apart. There, at one mean-value k-point, away from Γ, VASP relaxed ten defect structures with PBEsol, and then, with r²SCAN, the best at each charge that the defect held. A relaxation stops, often at its first step in the second functional, once it is predicted to gain under 4 meV more in the first or 8 meV in the second, and that gain is counted. One that runs out of steps may have up to 50 meV left. The size correction (after Kumagai and Oba) uses a static permittivity of 17.1 to 19.0 by axis.", "The remaining notes are on the crystal's structure and ground state.", "A real form can lie above another if it is made at high pressure or temperature. DFT can also misrank two forms, as r²SCAN puts rutile above anatase, and hcp Co above bcc.", "The gap in r²SCAN is typically 20 to 30% too narrow, by our tests."], "caution": "Some of these results are doubtful; see the notes after them.", "structure": {"cell": {"a": 5.285, "b": 7.449, "c": 5.261}, "sites": [["Ca", "4c", 0.035, 0.25, 0.493], ["Ge", "4a", 0, 0, 0], ["O", "4c", 0.4882, 0.25, 0.5676], ["O", "8d", 0.2145, 0.5351, 0.7136]], "relaxed_in": "r²SCAN", "starting_structure": "a calculated one from the Materials Project"}, "values": {"host_band_gap_eV": 3.88, "stable_charges": [1, 0], "transition_levels": [{"charges": "+1/0", "above_valence_band_eV": 3.86, "below_conduction_band_eV": 0.02, "kind": "shallow donor"}], "formation_energy_with_fermi_level_at_valence_band_top_eV": {"+1": -2.65, "0": 1.21}, "formation_energy_with_fermi_level_in_mid_gap_eV": -0.71, "growth_for_these_energies": {"favours_the_defect": "most", "chemical_potentials_from_elements_at_0_K_eV": {"Tm": -6.4, "Ca": -4.17}, "in_equilibrium_with": ["the phases into which the crystal would decompose, in its place", "elemental Ge", "solid CaGe₂O₅ from the Materials Project", "solid Ca₂GeO₄ from the Materials Project", "solid Ca₃Tm₂Ge₃O₁₂ from the Materials Project"]}}, "ground_state": {"method": "r²SCAN", "program": "our DFT code", "energy_above_hull_meV_per_atom": 65, "magnetic_order": "none"}, "notes_on_the_results": {"notes": ["Aligned by the mean electrostatic potential, HSE06's valence-band top lies 0.83 eV below r²SCAN's, and its conduction-band bottom 0.21 eV above r²SCAN's, whose gap is 2.85 eV with the supercell's settings. Unless it is said below, a deep level stays put while those edges move, so its depth changes by that edge's shift.", "The level (+1/0) is shallow: no deeper state of its electron was found by a search that began in PBEsol, and a hydrogen-like model with a calculated band mass of 0.51 free-electron masses binds it by roughly 0.021 eV.", "At a charge of +1, it has 8 O at 2.25 to 2.51 Å, where Ca had 8 O at 2.32 to 2.60 Å.", "These energies put the crystal 56 meV per atom above its competing phases of other formulas, so it is taken as level with them, which narrows the chemical potentials' range or fixes them.", "The 4f electrons of Tm are held in the core, so any band edge, level or trapping that they would bring is left out. At a charge of −1 the extra electrons spread widely from each of the search's usual starting structures that settled in PBEsol, whose conduction band lies too low. So four distorted starting structures were relaxed again at a k-point where that band lies 0.58 eV higher. None gave a settled structure with those electrons localised in the gap. A DX centre isn't ruled out.", "O₂ is taken as no richer than at 1000 K and 1 bar, and all else is at 0 K. With the Fermi level less than 2.65 eV above the valence-band top its energy is below zero, so it would form until it had pushed the Fermi level back. No growth is in equilibrium with so unstable a crystal. Its own atoms' chemical potentials are on average 0.06 eV higher than those that are used, and one element's may be many times that, which would shift the formation energies, but not the levels.", "Only the nearest neighbours are listed, so longer bonds may be left out. HSE06 often makes so wide a gap too narrow, by a few tenths of an eV or, in the widest, by over 2 eV, so levels may lie further from one edge or both than is given, and one just inside the true gap may be missed. The edges' error also passes into the formation energies of charged states, and of those with a shallow or localised carrier.", "The remaining notes are on the crystal's structure and ground state.", "The crystal lies 65 meV per atom above another structure of this formula, one from the Materials Project in space group I4_1/a."]}, "run_times": {"this_property": ["Our DFT code, r²SCAN single point (20 atoms, 54 k-points): 9 s on 4 vCPUs (AMD EPYC).", "Our DFT code, HSE06 single point (20 atoms, 54 k-points): 46 s on 16 vCPUs (AMD EPYC).", "Our DFT code, r²SCAN single point with band energies (20 atoms, 96 k-points, bands at 4 k-points): 15 s on 4 vCPUs (AMD EPYC).", "Our DFT code, r²SCAN DFPT Γ-point phonons, permittivity and Born charges with their ground state (20 atoms, 72 k-points, further k-points of its own for the field's response): 61 s on 16 vCPUs (AMD EPYC).", "pydefect, finite-size charge corrections, 12 runs: 2 to 3 s each on 4 vCPUs, summing to 25 s.", "Its runs, timed or not, include those on the perfect crystal, and any on an element, but not those behind its hull of competing phases."]}}